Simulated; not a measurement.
{"formula": "RuIr3Ga4", "space_group": "I4/mmm", "property": "Mössbauer parameters", "of": {"nucleus": "193Ir"}, "method": {"name": "r²SCAN", "program": "dft", "known_error": "These runs use's own PAW data, which differ from the ground state's."}, "notes": ["Spin–orbit coupling is left out, which can move the gradients at and beside Ir. In our tests it moved some heavy elements' by next to nothing, and Bi's in Bi₂Se₃ by over half."], "caution": "The crystal's structure or ground state is in some doubt; see the notes after the results.", "values": {"sites": {"Ir1": {"isomer_shift_mm_per_s": -1.02, "quadrupole_splitting_mm_per_s": 1.16, "Vzz_1e21_V_per_m2": 7.52, "asymmetry": 0, "Vzz_axis": "along c"}, "Ir2": {"isomer_shift_mm_per_s": -1.21, "quadrupole_splitting_mm_per_s": -0.57, "Vzz_1e21_V_per_m2": -3.72, "asymmetry": 0, "Vzz_axis": "along c"}}, "mean_isomer_shift_mm_per_s": -1.15}, "structure": {"cell": {"a": 4.261, "c": 12.067}, "sites": [["Ru", "2a", 0, 0, 0], ["Ir", "2b", 0, 0, 0.5], ["Ir", "4e", 0, 0, 0.2494], ["Ga", "8g", 0, 0.5, 0.1227]], "relaxed_in": "r²SCAN", "starting_structure": "a guess, made by putting other elements into another crystal's structure, and relaxing or resizing it with learned potentials"}, "ground_state": {"method": "r²SCAN", "program": "dft", "energy_above_hull_meV_per_atom": 0, "magnetic_order": "none"}, "notes_on_the_results": {"notes": ["The parameters are for atoms at rest. Velocities are for the γ ray of 73 keV. The splitting has the sign of eQVzz, for the ground level's tabulated quadrupole moment Q of +751 mb (Stone, IAEA, INDC(NDS)-0833, 2021). A site's number counts its element's sites in the structure's order.", "By Löwdin's projections in the DFT code, Ir1's d orbitals hold 8.14 electrons, and dxy + dx²−y² − (dxz + dyz)/2 − dz² is +0.01, with z along the axis of Vzz; Ir2's d orbitals hold 8.13 electrons, and dxy + dx²−y² − (dxz + dyz)/2 − dz² is −0.01, with z along the axis of Vzz. These counts move charge from anions to cations, so they compare only between sites with like neighbours, and to about 0.03 electron. A positive imbalance makes Vzz more positive, but uneven p orbitals, which aren't counted, often outweigh it.", "The isomer shift is against Ir metal, from the density at the nucleus by a straight line that is fitted to the measured shifts of 7 sites. So few sites make the known error itself unsure, and five of them are complex ions, which we calculated in salts of our own choice.", "The remaining notes are on the crystal's structure and ground state.", "Learned potentials relaxed some other structures of this formula and put them higher, and DFT didn't calculate them, so one may still be lower."]}, "run_times": {"this_property": ["r²SCAN single point with electric field gradients (8 atoms, 4,000 k-points): 66 s on 4 vCPUs (Intel Xeon).", "r²SCAN single point with electric field gradients on a coarser k-mesh as a check (8 atoms, 1,728 k-points): 27 s on 4 vCPUs (Intel Xeon).", "r²SCAN single point (8 atoms, 800 k-points): 20 s on 4 vCPUs (AMD EPYC).", "Together these used 7.5 vCPU-minutes."]}}